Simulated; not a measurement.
{"formula": "Y3Sb5O12", "space_group": "I-43m", "property": "band gap under pressure", "method": {"name": "r²SCAN, from cells of slightly less and more volume with the shape and atoms relaxed, at 0 K", "program": "dft", "known_error": "In our tests of r²SCAN on nine mostly stiff crystals without moments, the gap's dE/d ln V was on average 1.0 eV from the measured one and its dE/dP 7 meV per GPa, though a soft crystal's error per GPa can be many times that."}, "notes": ["The slopes leave out spin–orbit coupling, which can change them.", "The remaining notes are on the crystal's structure and ground state.", "The gap in r²SCAN is typically 20 to 30% too narrow, by our tests."], "caution": "Some of these results are doubtful; see the notes after them.", "values": {"gap_slope_with_pressure_meV_per_GPa": null, "gap_slope_with_log_volume_eV": null, "least_direct_gap_slope_with_log_volume_eV": null, "hydrostatic_bulk_modulus_GPa": 71.9}, "structure": {"cell": {"a": 10.788}, "sites": [["Y", "12d", 0.25, 0.5, 0], ["Sb", "8c", 0.2424, 0.2424, 0.2424], ["Sb", "12e", 0.2825, 0, 0], ["O", "24g", 0.0999, 0.0999, 0.3968], ["O", "24g", 0.1394, 0.1394, 0.6606]], "relaxed_in": "r²SCAN", "starting_structure": "a calculated one from the Materials Project"}, "ground_state": {"method": "r²SCAN", "program": "dft", "energy_above_hull_meV_per_atom": 0, "band_gap_eV": 3.61, "band_gap_with_spin_orbit_eV": 3.6, "magnetic_order": "none"}, "notes_on_the_results": {"notes": ["With 2% less and more volume (steps of 0.02 in ln V), and the shape and atoms relaxed, the pressure changes by +1.50 and −1.38 GPa, which is a bulk modulus of 71.9 GPa.", "The r²SCAN gap changes by −52 meV when squeezed and by +42 meV when stretched. Those make no single slope. The squeezed side alone gives a dE/d ln V of 2.62 eV and the stretched side 2.11, and neither counts as a result.", "The least direct gap changes by −54 meV when squeezed and by +43 meV when stretched. Those make no single slope. The squeezed side alone gives a dE/d ln V of 2.71 eV and the stretched side 2.13, and neither counts as a result."]}, "run_times": {"this_property": ["r²SCAN relaxation in a fixed cell, 3 runs (40 atoms, 4×4×4 k-mesh): from 27 s (3 steps) to 52 s (5 steps) on 16 vCPUs (AMD EPYC), summing to 2.0 min.", "r²SCAN single point with band energies, 3 runs (40 atoms, 3×3×3 k-mesh): from 14 s (bands at 8 k-points) to 20 s (bands at 17 k-points) on 16 vCPUs (AMD EPYC), summing to 53 s.", "Together these used 46 vCPU-minutes."]}}